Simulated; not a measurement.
{"formula": "LaAu9In2", "space_group": "R-3m", "property": "optical response and colour of a metal", "method": {"name": "r²SCAN", "program": "dft", "known_error": "In our tests on 21 metals, its reflectance near 633 nm missed the measured one by 4 percentage points in the median, but by 19 to 28 in copper, TiN and AuAl₂, and in an earlier test by 38 in VN."}, "notes": ["The spectrum is that of independent particles, without local fields or spin–orbit coupling. The free electrons' damping isn't calculated, but taken as 0.1 eV. The transitions between bands are smeared by 0.1 eV, and their lifetimes, which would smooth peaks and dips, are left out.", "A reflectance is a flat surface's at normal incidence, and the colour is that of its mirror reflection in daylight. They and ε are means over polarisations. The film is free-standing and has that mean ε, and the sunlight is AM1.5G. The sphere is far smaller than the wavelength, and a value for a range is a mean over photon energy.", "r²SCAN puts the filled d bands of Au too high, so any transitions from them begin too low, in a true metal by some tenths of an eV. r²SCAN misplaces the f levels of La, so the transitions from or to them are unreliable.", "The lowest plasmon is taken as the first energy at which ε₁ rises through zero with an ε₂ under 2, or under 5 if that zero is sharp."], "values": {"unscreened_plasma_energy_of_free_electrons_eV": 4.11, "least_unscreened_plasma_energy_over_polarisations_eV": 4.01, "polarisation_of_plasmon_and_onset": "none, as they are those of the mean ε", "lowest_plasmon_eV": null, "interband_onset_eV": null, "reflectance_percent": {"450 nm": 58, "550 nm": 57, "633 nm": 62, "650 nm": 64}, "permittivity_at_633_nm": {"ε1": -8.4, "ε2": 13}, "interband_ε2": {"0.5 eV": 136, "0.75 eV": 66, "1 eV": 36, "1.25 eV": 25, "1.5 eV": 20, "2 eV": 13, "3 eV": 9.5, "5 eV": 5.9}, "plasmonic_quality_−ε1/ε2_at_633_nm": 0.63, "colour_CIELAB": {"L*": 81, "a*": 2, "b*": 0, "C*": 2}, "sunlight_absorbed_by_an_opaque_piece_percent": 32, "daylight_through_a_10_nm_film_percent": 30, "width_of_hyperbolic_range_eV": 0.0, "absorption_of_a_small_sphere_in_water_um2_per_um3": {"400 to 700 nm": 20, "700 to 1350 nm": 4.8}, "mean_interband_ε2_from_800_to_2500_nm": 49}, "structure": {"cell": {"a": 5.64, "c": 26.958}, "sites": [["La", "3a", 0, 0, 0], ["Au", "3b", 0, 0, 0.5], ["Au", "6c", 0, 0, 0.3334], ["Au", "18h", 0.1644, 0.8356, 0.248], ["In", "6c", 0, 0, 0.1451]], "relaxed_in": "r²SCAN", "starting_structure": "a calculated one from the Alexandria database"}, "ground_state": {"method": "r²SCAN", "program": "dft", "energy_above_hull_meV_per_atom": 100, "magnetic_order": "none"}, "notes_on_the_results": {"notes": ["The free electrons' plasma energy is 4.11 eV (4.0 across c and 4.3 along c). The mean ε₁ first rises through zero at 9.08 eV, but with an ε₂ of 2.4 that is too damped to count as a plasmon. With such a loss a zero counts only if its width is under a fifth of its energy, and this one's width is more than that energy. The mean ε has no plasmon up to 22 eV.", "The mean ε₂ of the transitions between bands is already over 1 at 0.3 eV, the lowest energy that is looked at, so no onset is given.", "At 633 nm, by axis, ε is −4.0 + 14i across c and −17 + 13i along c. Depending on the polarisation, it reflects 54% across c and 77% along c, a contrast of 23 points.", "The absorption of a small sphere of it in water has no strong, clear peak between 0.5 and 5 eV, but rises to 77 μm² per μm³ by 5 eV. The sphere's plasmon needs ε₁ near −3.5 and a small ε₂."]}, "run_times": {"this_property": ["r²SCAN single point with independent-particle optics (12 atoms, 256 k-points, 190 bands, k·p interpolation between the k-points): 3.5 min on 4 vCPUs (Intel Xeon)."]}}